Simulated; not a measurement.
{"formula": "ReGa5", "space_group": "Cmce", "property": "electric field gradients and quadrupole couplings", "method": {"name": "r²SCAN", "program": "dft", "known_error": "In our tests on 74 crystals, 83 quadrupole couplings of various elements lay typically 10% from the measured ones, and within 25% four times in five, though small ones can be far off."}, "notes": ["The gradients are for atoms at rest. Vzz is the tensor's principal value of largest size. A coupling is the size of eQVzz/h, for the isotope's tabulated quadrupole moment Q (Stone, IAEA, INDC(NDS)-0833, 2021). A site's number counts its element's sites in the structure's order. The gradients are calculated with harder PAW data than usual, which can change the gradients at elements other than Re by about a tenth.", "Spin–orbit coupling is left out, which can move the gradients at and beside Re. In our tests it moved some heavy elements' by next to nothing, and Bi's in Bi₂Se₃ by over half."], "caution": "Some of these results are doubtful; see the notes after them.", "structure": {"cell": {"a": 9.192, "b": 10.049, "c": 9.32}, "sites": [["Re", "8f", 0, 0.1582, 0.0124], ["Ga", "8c", 0.25, 0.25, 0], ["Ga", "8f", 0, 0.0901, 0.5832], ["Ga", "8f", 0, 0.2145, 0.2792], ["Ga", "16g", 0.1513, 0.013, 0.8346]], "relaxed_in": "r²SCAN", "starting_structure": "a calculated one from the Materials Cloud three-dimensional crystals database, as copied in the data set Massive Atomic Diversity"}, "values": {"sites": {"Re": {"Vzz_1e21_V_per_m2": -5.85, "asymmetry": 0.69, "Vzz_axis": "along a", "isotope": "187Re", "quadrupole_coupling_size_MHz": 274, "highest_NQR_line_MHz": 76.4}, "Ga1": {"Vzz_1e21_V_per_m2": -24.7, "asymmetry": 0.24, "isotope": "69Ga", "quadrupole_coupling_size_MHz": 102, "highest_NQR_line_MHz": 51.6}, "Ga2": {"Vzz_1e21_V_per_m2": -13.6, "asymmetry": 0.83, "isotope": "69Ga", "quadrupole_coupling_size_MHz": 56.2, "highest_NQR_line_MHz": 31.2}, "Ga3": {"Vzz_1e21_V_per_m2": -22.7, "asymmetry": 0.3, "isotope": "69Ga", "quadrupole_coupling_size_MHz": 94.0, "highest_NQR_line_MHz": 47.7}, "Ga4": {"Vzz_1e21_V_per_m2": -11.8, "asymmetry": 0.95, "isotope": "69Ga", "quadrupole_coupling_size_MHz": 48.7, "highest_NQR_line_MHz": 27.8}}}, "ground_state": {"method": "r²SCAN", "program": "dft", "energy_above_hull_meV_per_atom": 1, "magnetic_order": "none"}, "notes_on_the_results": {"notes": ["By Löwdin's projections, Re's d orbitals hold 6.34 electrons, and dxy + dx²−y² − (dxz + dyz)/2 − dz² is −0.02, with z along the axis of Vzz. These counts move charge from anions to cations, so they compare only between sites with like neighbours, and to about 0.03 electron. A positive imbalance makes Vzz more positive, but uneven p orbitals, which aren't counted, often outweigh it.", "At Ga1, Ga2, Ga3 and Ga4, a coarser mesh of k-points may change the gradient by up to a quarter, or by 0.04 × 10²¹ V/m² where it is small.", "Where the asymmetry is near 1, Vzz's sign and axis say little."]}, "run_times": {"this_property": ["r²SCAN single point with electric field gradients, 2 runs (24 atoms, 800 eV cutoff): 1.7 min (240 k-points) and 4.0 min (500 k-points) on 16 vCPUs (AMD EPYC).", "r²SCAN single point (24 atoms, 240 k-points): 40 s on 16 vCPUs (AMD EPYC).", "Together these used 1.7 vCPU-hours."]}}